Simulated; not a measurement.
{"material": "amorphous Si₅₆Ca₄₄ oxynitride with 37% N", "family": "silicate glasses and oxynitrides", "design": {"base": "Si", "second": "Ca", "second_percent": 44, "third": null, "third_percent": 0, "fourth": null, "fourth_percent": 0, "nitrogen": 37}, "nominal_atomic_percent": {"Ca": 18.99, "N": 21.03, "O": 35.8, "Si": 24.17}, "method": "One cell of this glass, which learned potentials quenched from the melt and DFT then relaxed. One cell's values scatter about the glass's. Springs kept the hot anions from pairing. So fast a quench leaves more disorder than a real glass has, and the composition may really crystallise or unmix. VASP then calculated the cells in r²SCAN+rVV10 at one k-point, without spin. A cell counts as relaxed if no force is over 0.15 eV/Å. A learned potential proposes how the ions follow a strain or a field, and directions in which it slides are pinned. That can leave one cell's modulus a fifth too high. The moduli are Voigt's averages, an upper bound. Neighbours are counted within 1.32 times the cation's usual distance to its three nearest anions, and their means are over the cations. The mean bond length averages each kind of bond's median. The formation energy is from the elements' crystals and molecules, whose runs had their own cutoff and k-meshes, with no correction. The electrons' responses are plain r²SCAN's. The spectrum is of independent electrons on a finer mesh, with the empty bands raised by HSE06's shift. Tauc's line is fitted where α is 30,000 to 200,000 per cm, and no gap is given where it ends well below the cells' lowest transitions. The index is at 633 nm, from ε∞ in a finite field, with that spectrum's dispersion.", "check_against_measurements": {"summary": "Against measurements on dense films and bulk glasses of oxides and oxynitrides, this method's mean error, and its root-mean-square error in a change, were: density 1% low and 5% (45 cases); Young's modulus 18% low and 21% (29 cases); index 1% high and 3% (34 cases); dielectric constant κ 3% low and 37% (76 cases); Tauc gap 13% low and 23% (31 cases, and 1 with no value). Over amorphous materials of all sorts, they were 1% high and 2% for 50 bond lengths, and 1% high and 13% for 53 coordination numbers. No formation energy or thermal conductivity was compared.", "properties": {"density": {"bar": "met", "least_change_taken_as_resolved": "12%"}, "Young's modulus": {"bar": "missed, with an error in a change of 21% (23% among films), against a bar of 11% and 64% for predicting no change", "least_change_taken_as_resolved": "26%"}, "refractive index": {"bar": "missed, with an error in a change of 4.1% among films, against a bar of 3.5% and 19% for predicting no change", "least_change_taken_as_resolved": "7%"}, "dielectric constant κ": {"bar": "missed, with an error in a change of 37% (45% among films), against a bar of 15% and 90% for predicting no change", "least_change_taken_as_resolved": "57%"}, "Tauc gap": {"bar": "missed, with an error in a change of 23%, against a bar of 9% and 39% for predicting no change", "least_change_taken_as_resolved": "26%"}, "mean bond length": {"bar": "missed, with an error in a change of 2.7% among films, against a bar of 2% and 22% for predicting no change", "least_change_taken_as_resolved": "4%"}, "mean coordination number": {"bar": "missed, with an error in a change of 13% (15% among films), against a bar of 10% and 69% for predicting no change", "least_change_taken_as_resolved": "17%"}}}, "atoms_in_the_cell": {"Ca": 18, "N": 20, "O": 34, "Si": 23}, "density_g_per_cm3": 2.994, "youngs_modulus_gpa": 108.425, "mean_coordination": 5.0, "mean_bond_length_angstrom": 2.093, "formation_energy_ev_per_atom": -2.454, "static_dielectric_constant": 10.559, "refractive_index": 1.824, "tauc_gap_ev": 5.041, "bulk_modulus_gpa": 83.68, "shear_modulus_gpa": 42.22, "electronic_dielectric_constant": 3.247, "hse06_gap_between_levels_at_gamma_ev": 4.33, "failures": [], "structure_from_the_learned_potential": {"cubic_cell_side_angstrom": 10.698, "positions_angstrom": {"Ca": [[5.587, 0.054, 6.73], [8.25, 1.011, 1.743], [0.403, 1.162, 10.525], [2.517, 9.626, 1.362], [7.865, 1.772, 9.276], [5.242, 0.712, 2.8], [4.791, 0.854, 9.99], [0.232, 2.54, 3.055], [2.941, 7.183, 9.823], [6.826, 7.394, 6.42], [7.748, 9.552, 4.201], [3.527, 6.491, 6.599], [8.482, 8.987, 0.139], [2.583, 3.403, 8.133], [3.89, 6.277, 2.787], [9.534, 5.067, 5.042], [8.876, 5.176, 9.212], [9.914, 1.293, 5.929]], "N": [[4.438, 9.031, 2.699], [3.666, 4.905, 4.634], [3.238, 2.572, 5.612], [6.921, 9.192, 8.309], [0.332, 6.968, 5.619], [10.431, 5.273, 0.803], [1.112, 0.883, 4.534], [5.249, 8.946, 0.001], [9.386, 7.606, 1.827], [8.703, 8.835, 6.219], [2.902, 7.843, 4.61], [7.261, 4.627, 0.759], [0.23, 8.913, 4.13], [6.45, 1.767, 0.483], [4.395, 3.613, 1.394], [2.399, 4.862, 10.24], [4.725, 6.038, 0.337], [1.107, 7.272, 8.329], [4.75, 4.474, 7.165], [6.614, 7.169, 1.903]], "O": [[8.636, 5.269, 2.888], [4.7, 3.61, 9.546], [9.607, 8.911, 8.804], [1.516, 2.92, 1.001], [7.052, 6.979, 9.899], [8.623, 2.899, 4.828], [7.91, 7.184, 4.313], [6.031, 3.408, 5.182], [9.789, 5.487, 7.294], [3.695, 10.609, 4.928], [9.322, 2.968, 1.586], [0.821, 3.97, 4.657], [4.871, 7.428, 8.288], [5.745, 1.901, 8.014], [3.443, 1.05, 1.431], [0.452, 9.444, 6.804], [0.046, 3.409, 9.576], [9.095, 0.382, 10.572], [2.54, 1.432, 9.437], [5.452, 8.765, 5.29], [1.336, 7.737, 0.748], [8.658, 0.497, 7.566], [7.238, 3.962, 8.486], [6.709, 0.929, 4.647], [6.926, 9.833, 2.058], [6.701, 2.788, 2.839], [2.553, 2.877, 3.171], [1.94, 0.839, 6.997], [3.913, 10.227, 8.189], [1.098, 6.524, 2.971], [1.394, 9.903, 9.154], [0.683, 0.063, 1.983], [1.785, 5.099, 7.021], [9.418, 0.375, 3.715]], "Si": [[2.506, 0.213, 8.388], [5.707, 3.541, 8.207], [7.114, 2.498, 4.426], [0.202, 6.878, 1.55], [2.504, 0.997, 5.43], [10.285, 8.547, 5.708], [0.582, 6.151, 7.163], [8.455, 9.592, 7.739], [8.153, 6.899, 2.748], [6.383, 6.149, 0.516], [8.923, 4.499, 1.47], [4.097, 8.998, 4.39], [6.203, 3.184, 1.259], [4.009, 4.579, 10.68], [0.255, 10.506, 3.533], [0.483, 8.794, 8.314], [4.538, 3.82, 5.651], [0.924, 4.197, 10.695], [1.291, 7.534, 4.278], [3.035, 2.588, 1.669], [2.414, 3.756, 4.576], [5.757, 8.734, 1.628], [5.903, 8.214, 9.27]]}}, "structure_relaxed_by_dft": {"cubic_cell_side_angstrom": 10.672, "positions_angstrom": {"Ca": [[5.572, 0.05, 6.71], [8.229, 1.005, 1.743], [0.39, 1.16, 10.498], [2.512, 9.611, 1.316], [7.861, 1.786, 9.253], [5.236, 0.711, 2.786], [4.792, 0.844, 9.965], [0.227, 2.54, 3.042], [2.939, 7.171, 9.793], [6.807, 7.354, 6.431], [7.721, 9.523, 4.206], [3.506, 6.478, 6.58], [8.452, 8.959, 0.144], [2.596, 3.382, 8.111], [3.863, 6.268, 2.762], [9.487, 5.055, 5.033], [8.862, 5.177, 9.195], [9.889, 1.296, 5.908]], "N": [[4.414, 9.023, 2.693], [3.653, 4.906, 4.62], [3.227, 2.577, 5.606], [6.903, 9.21, 8.307], [0.337, 6.936, 5.602], [10.41, 5.257, 0.797], [1.117, 0.879, 4.519], [5.225, 8.932, 0.008], [9.359, 7.574, 1.822], [8.681, 8.815, 6.22], [2.902, 7.815, 4.605], [7.238, 4.619, 0.748], [0.223, 8.884, 4.12], [6.444, 1.76, 0.475], [4.387, 3.613, 1.396], [2.39, 4.852, 10.201], [4.707, 6.035, 0.319], [1.108, 7.229, 8.316], [4.75, 4.489, 7.148], [6.586, 7.145, 1.912]], "O": [[8.613, 5.242, 2.876], [4.694, 3.6, 9.522], [9.585, 8.877, 8.801], [1.51, 2.915, 0.989], [7.038, 6.983, 9.878], [8.609, 2.892, 4.806], [7.9, 7.146, 4.32], [6.024, 3.415, 5.173], [9.746, 5.488, 7.276], [3.699, 10.584, 4.943], [9.305, 2.951, 1.555], [0.799, 3.963, 4.645], [4.874, 7.419, 8.251], [5.727, 1.902, 7.981], [3.441, 1.047, 1.431], [0.463, 9.399, 6.798], [0.032, 3.398, 9.54], [9.063, 0.374, 10.542], [2.54, 1.426, 9.429], [5.455, 8.735, 5.271], [1.327, 7.718, 0.73], [8.673, 0.507, 7.567], [7.233, 3.959, 8.462], [6.69, 0.924, 4.641], [6.913, 9.804, 2.065], [6.685, 2.778, 2.83], [2.532, 2.88, 3.163], [1.923, 0.846, 6.993], [3.906, 10.193, 8.163], [1.12, 6.505, 2.946], [1.395, 9.866, 9.153], [0.683, 0.058, 1.967], [1.774, 5.057, 7.001], [9.393, 0.374, 3.708]], "Si": [[2.497, 0.207, 8.375], [5.698, 3.545, 8.183], [7.096, 2.497, 4.415], [0.201, 6.855, 1.538], [2.499, 1.002, 5.425], [10.259, 8.513, 5.698], [0.58, 6.12, 7.146], [8.445, 9.579, 7.736], [8.128, 6.872, 2.746], [6.361, 6.139, 0.513], [8.899, 4.484, 1.451], [4.087, 8.977, 4.385], [6.185, 3.179, 1.248], [3.995, 4.572, 10.649], [0.26, 10.476, 3.524], [0.486, 8.753, 8.31], [4.528, 3.828, 5.636], [0.918, 4.185, 10.657], [1.289, 7.511, 4.265], [3.029, 2.587, 1.666], [2.399, 3.757, 4.568], [5.737, 8.712, 1.634], [5.886, 8.216, 9.249]]}}, "run_times": ["melt and quench on the learned potential PET-MAD-S 1.6 (with VASP's single points, to correct its pressure), 6 runs (95 to 104 atoms): 7,052 to 11,374 s each on 4 vCPUs (AMD EPYC).", "r²SCAN+rVV10 relaxation in VASP, 6 runs (95 to 104 atoms): 307 to 2,074 s each on 16 vCPUs (AMD EPYC, Intel Xeon).", "r²SCAN response to a field in VASP, 4 runs (95 to 104 atoms): 1,967 to 3,442 s each on 16 vCPUs (AMD EPYC).", "r²SCAN+rVV10 force constants in VASP, 4 runs (95 to 104 atoms): 496 to 1,093 s each on 16 vCPUs (AMD EPYC).", "r²SCAN+rVV10 elastic constants in VASP, 6 runs (95 to 104 atoms): 842 to 1,294 s each on 16 vCPUs (AMD EPYC, Intel Xeon).", "HSE06 levels in VASP, 4 runs (95 to 104 atoms): 167 to 222 s each on 16 vCPUs (AMD EPYC, Intel Xeon).", "r²SCAN optical spectrum in VASP, 4 runs (95 to 104 atoms): 691 to 1,163 s each on 16 vCPUs (AMD EPYC, Intel Xeon)."]}